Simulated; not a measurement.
{"formula": "CaCu2", "space_group": "P6/mmm", "property": "optical response and colour of a metal", "method": {"name": "r²SCAN", "program": "dft", "known_error": "In our tests on 21 metals, its reflectance near 633 nm missed the measured one by 4 percentage points in the median, but by 19 to 28 in copper, TiN and AuAl₂, and in an earlier test by 38 in VN."}, "notes": ["The spectrum is that of independent particles, without local fields or spin–orbit coupling. The free electrons' damping isn't calculated, but taken as 0.1 eV. The transitions between bands are smeared by 0.1 eV, and their lifetimes, which would smooth peaks and dips, are left out.", "A reflectance is a flat surface's at normal incidence, and the colour is that of its mirror reflection in daylight. They and ε are means over polarisations. The film is free-standing and has that mean ε, and the sunlight is AM1.5G. The sphere is far smaller than the wavelength, and a value for a range is a mean over photon energy.", "r²SCAN puts the filled d bands of Cu too high, so any transitions from them begin too low, in a true metal by some tenths of an eV.", "The lowest plasmon is taken as the first energy at which ε₁ rises through zero with an ε₂ under 2, or under 5 if that zero is sharp. The strongest peak of energy loss can lie far higher."], "caution": "The crystal's structure or ground state is in some doubt; see the notes after the results.", "values": {"unscreened_plasma_energy_of_free_electrons_eV": 6.14, "least_unscreened_plasma_energy_over_polarisations_eV": 5.06, "polarisation_of_plasmon_and_onset": "across c", "lowest_plasmon_eV": 7.61, "interband_onset_eV": null, "reflectance_percent": {"450 nm": 53, "550 nm": 57, "633 nm": 59, "650 nm": 60}, "permittivity_at_633_nm": {"ε1": -5.9, "ε2": 8.8}, "interband_ε2": {"0.5 eV": 34, "0.75 eV": 7.6, "1 eV": 4.6, "1.25 eV": 21, "1.5 eV": 14, "2 eV": 8.5, "3 eV": 8.5, "5 eV": 3.5}, "plasmonic_quality_−ε1/ε2_at_633_nm": 0.67, "colour_CIELAB": {"L*": 80, "a*": 0, "b*": 4, "C*": 4}, "sunlight_absorbed_by_an_opaque_piece_percent": 33, "daylight_through_a_10_nm_film_percent": 39, "width_of_hyperbolic_range_eV": 0.12, "absorption_of_a_small_sphere_in_water_um2_per_um3": {"400 to 700 nm": 24, "700 to 1350 nm": 8.9}, "mean_interband_ε2_from_800_to_2500_nm": 13}, "structure": {"cell": {"a": 4.158, "c": 3.871}, "sites": [["Ca", "1a", 0, 0, 0], ["Cu", "2d", "1/3", "2/3", 0.5]], "relaxed_in": "r²SCAN", "starting_structure": "a calculated one, made by putting other elements into a structure from the Materials Project or the Crystallography Open Database and relaxing it with the learned potential PET-OMat"}, "ground_state": {"method": "r²SCAN", "program": "dft", "energy_above_hull_meV_per_atom": 41, "magnetic_order": "none"}, "notes_on_the_results": {"notes": ["The free electrons' plasma energy is 6.14 eV (6.6 across c and 5.1 along c). The plasmon is given for light polarised across c, where the crystal conducts best. With the transitions between bands, the lowest plasmon lies at 7.61 eV, where that polarisation's ε₁ rises through zero and ε₂, with the free electrons' part, is 1.4. By axis, the lowest plasmons are: 7.61 eV across c and 1.62 eV along c.", "Up to 8 eV, the mean ε₂ of the transitions between bands has a local peak of 22 at 1.3 eV. For light polarised across c, the ε₂ of the transitions between bands is already over 1 at 0.3 eV, the lowest energy that is looked at, so no onset is given. A clear window, in which it stays under 1 just above the plasmon, is looked for only where the plasmon lies under 5 eV.", "At 633 nm, by axis, ε is −12 + 9.3i across c and 6.0 + 7.9i along c. Depending on the polarisation, it reflects 73% across c and 32% along c, a contrast of 41 points.", "Between 0.5 and 5 eV, a small sphere of it in water absorbs with its most prominent peak at 1.50 eV, where its cross-section for each volume is 26 μm² per μm³ and ε is −3.3 + 2.3i for the polarisation that absorbs most. By 5 eV that cross-section has risen further, to 145. The sphere's plasmon needs ε₁ near −3.5 and a small ε₂.", "From 1.71 eV to 1.83 eV the crystal is hyperbolic: ε₁ is negative for one polarisation and positive for another, and in both larger in size than ε₂. The loss matters least at 1.76 eV, where ε is −17 + 12i across c and 4.3 + 3.6i along c. Its lower end is set by the positive ε₁, and just beyond it ε is 2.5 + 2.6i along c. Its upper end is set by the positive ε₁, and just beyond it ε is 5.6 + 5.7i along c.", "The remaining notes are on the crystal's structure and ground state.", "Another structure of this formula, one built by analogy with a form of EuCu₂, in space group Imma, lies 20 meV per atom below the crystal."]}, "run_times": {"this_property": ["r²SCAN single point with independent-particle optics (3 atoms, 11×11×11 k-mesh, 48 bands, k·p interpolation between the k-points): 31 s on 4 vCPUs (Intel Xeon)."]}}